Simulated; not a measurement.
{"formula": "CaBi3Ru4O14", "space_group": "C2", "property": "relaxed structure and formation energy", "method": {"name": "r²SCAN", "program": "dft", "known_error": "On oxides and halides in our tests, it missed measured formation enthalpies by 0.07 eV per atom and volumes by 1% on average. Its competing phases and elements may have used any of our builds. Put on one zero, their energies agreed within 0.13 meV per atom in nine of ten, but about one magnetic run in fifty ended in another state."}, "notes": ["A learned potential took the relaxation's first steps, and DFT finished it. No distortion of lower symmetry was looked for, except any that an order of spins or orbitals brings, so the crystal may be unstable against one.", "The values with spin–orbit coupling rest on a further run, with no atom moved and the spins started along c. All the others leave it out. In our tests on four compounds of Pb, formation energies lay 0.12 eV per atom below measured enthalpies on average without the coupling, and 0.03 below with it.", "The hull is built from a list of measured and predicted phases of these elements, in the same method. Most of those were relaxed by a learned potential and then loosely by DFT, which in a few left the potential's cell as it was.", "In our tests the cohesive energies of 22 transition metals missed by 0.4 eV per atom on average, and a compound carries its elements' errors in proportion.", "Without spin–orbit coupling, which lowers free atoms of Tl, Pb, Bi and Po, the cohesive energy is too high.", "The states at the Fermi level are averaged over about 0.1 eV.", "A label such as Bi1 counts that element's sites, in the structure's order.", "The formation energy is relative to fcc Ca, rhombohedral Bi, hcp Ru and O₂ molecules.", "Without a U, r²SCAN can turn an insulating oxide or halide with moments into a metal.", "The magnetic orders were compared without spin–orbit coupling, which is strong on Ru, and can change which is lowest.", "r²SCAN can give a metal moments that are too large, or that the real one lacks, and can choose the wrong order."], "caution": "Some of these results are doubtful; see the notes after them.", "values": {"formation_energy_eV_per_atom": -1.451, "energy_above_hull_meV_per_atom": 0, "cohesive_energy_eV_per_atom": 4.81, "band_gap_eV": 0.0, "states_at_fermi_level_per_eV_per_atom": 0.21, "unenhanced_sommerfeld_coefficient_mJ_per_K2_per_mol_of_atoms": 0.5, "density_g_per_cm3": 7.9, "volume_Å3_per_atom": 12.37, "magnetic_order": "ferrimagnetic", "kind_of_order_is_decided_in_this_method": false, "net_moment_μB_per_formula_unit": 0.68, "formation_energy_with_spin_orbit_eV_per_atom": -1.388, "band_gap_with_spin_orbit_eV": 0.0, "states_at_fermi_level_with_spin_orbit_per_eV_per_atom": 0.2, "dimensions_of_bonding": 3, "is_polar": true, "nearest_neighbours_Å": {"Ru–O": 1.96, "Ca–O": 2.19, "Bi–O": 2.23}, "neighbours": {"Ca": "8 O (2 at 2.19 and 6 at 2.56 to 2.63 Å, the nearest two 177° apart)", "Bi1 and Bi2": "8 O at 2.23 to 2.68 Å", "Ru1, Ru2 and Ru3": "6 O at 1.96 to 2.00 Å [RuO₆ octahedron, angles 83 to 96°]", "O1, O2 and O4": "2 Ru at 1.97 to 1.99 Å (133° apart) and 2 Bi at 2.42 to 2.68 Å", "O3": "1 Ca at 2.19 Å and 3 Bi (1 at 2.23, 1 at 2.24 and 1 at 2.25 Å)", "O5, O6 and O7": "2 Ru at 1.96 to 2.00 Å (132 to 135° apart), 1 Ca at 2.56 to 2.63 Å and 1 Bi at 2.48 to 2.58 Å"}, "shortest_distances_of_other_pairs_Å": {"Bi–Ru": 3.54, "Ca–Ru": 3.61, "Ru–Ru": 3.63, "Ca–Bi": 3.63, "Bi–Bi": 3.64}, "lowest_mixture_of_other_formulas": [{"formula": "RuO2", "space_group": "P4_2/mnm", "share_of_atoms": 0.364, "formation_energy_eV_per_atom": -1.193, "structure_is_from": "the Materials Project"}, {"formula": "Ca3BiRu4O14", "space_group": "R-3m", "share_of_atoms": 0.333, "formation_energy_eV_per_atom": -1.84, "structure_is_by_analogy": true}, {"formula": "Bi2O3", "space_group": "P2_1/c", "share_of_atoms": 0.303, "formation_energy_eV_per_atom": -1.284, "structure_is_from": "the Materials Project"}], "energy_above_that_mixture_meV_per_atom": -15}, "structure": {"cell": {"a": 12.572, "b": 7.291, "c": 7.257, "beta": 125.1}, "sites": [["Ca", "2a", 0, 0, 0], ["Bi", "2b", 0, 0.9947, 0.5], ["Bi", "4c", 0.2415, 0.2641, 0.9897], ["Ru", "2a", 0, 0.5051, 0], ["Ru", "2b", 0, 0.5045, 0.5], ["Ru", "4c", 0.2496, 0.7546, 0.4991], ["O", "4c", 0.0773, 0.5009, 0.8264], ["O", "4c", 0.1234, 0.7057, 0.5739], ["O", "4c", 0.1238, 0.0066, 0.8774], ["O", "4c", 0.1255, 0.3056, 0.5788], ["O", "4c", 0.1281, 0.7007, 0.1776], ["O", "4c", 0.1288, 0.3086, 0.1762], ["O", "4c", 0.1715, 0.0045, 0.4258]], "relaxed_in": "r²SCAN", "before_relaxation": {"source": "a guess, made by putting other elements into another crystal's structure, and relaxing or resizing it with learned potentials", "space_group": "P1", "cell": {"a": 7.248, "b": 7.251, "c": 7.255, "alpha": 60.17, "beta": 60.21, "gamma": 60.19}, "sites": [["Ca", "1a", 0, 0, 0], ["Bi", "1a", 0.0194, 0.9556, 0.5077], ["Bi", "1a", 0.0228, 0.48, 0.0359], ["Bi", "1a", 0.5125, 0.9723, 0.9902], ["Ru", "1a", 0.0142, 0.4782, 0.5161], ["Ru", "1a", 0.5115, 0.987, 0.5051], ["Ru", "1a", 0.5148, 0.4854, 0.5109], ["Ru", "1a", 0.5192, 0.4781, 0.0107], ["O", "1a", 0.1356, 0.1024, 0.1314], ["O", "1a", 0.186, 0.5543, 0.1833], ["O", "1a", 0.1899, 0.565, 0.5807], ["O", "1a", 0.1942, 0.1619, 0.5794], ["O", "1a", 0.4335, 0.4079, 0.8377], ["O", "1a", 0.4381, 0.8045, 0.4415], ["O", "1a", 0.4428, 0.8116, 0.8387], ["O", "1a", 0.5809, 0.1661, 0.1931], ["O", "1a", 0.5901, 0.5637, 0.1841], ["O", "1a", 0.592, 0.1541, 0.5921], ["O", "1a", 0.8297, 0.4191, 0.8265], ["O", "1a", 0.8402, 0.4116, 0.4291], ["O", "1a", 0.8431, 0.8103, 0.4402], ["O", "1a", 0.8905, 0.8537, 0.8848]]}}, "notes_on_the_results": {"notes": ["The crystal's relaxation began in space group P1 with 22 atoms in the primitive cell, and ended within 0.03 Å of the higher symmetry of space group C2.", "Through its 8 O, Ca shares edges with 6 Bi and 6 Ru. Through its 8 O, each Bi shares edges with 2 Ca, 4 Bi and 6 Ru. Through their 6 O, Ru1 and Ru3 each share edges with 2 Ca and 4 Bi, and corners with 6 Ru (Ru–O–Ru 132 to 135°). Through its 6 O, Ru2 shares edges with 6 Bi, and corners with 6 Ru (Ru–O–Ru 133°).", "No other structure of this formula was found to lie lower.", "The magnetic order is undecided, since the lowest states are too close to rank with confidence."]}, "run_times": {"relaxation_and_ground_state": ["The learned potential PET-MAD, first guess at the structure, which DFT may not use (22 atoms): 25 s on 4 vCPUs (AMD EPYC).", "r²SCAN single point (22 atoms, 60 k-points, spin-polarised): 4.4 min on 16 vCPUs (AMD EPYC).", "r²SCAN relaxation, 12 runs: from 76 s (22 atoms, 5×5×5 k-mesh, 10 steps) to 7.0 min (44 atoms, 72 k-points, spin-polarised, 12 steps) on 16 vCPUs (AMD EPYC), summing to 53 min.", "r²SCAN single point, 12 runs (light settings): from 11 s (22 atoms, 4×4×4 k-mesh) to 58 s (44 atoms, 32 k-points, spin-polarised) on 16 vCPUs (AMD EPYC), summing to 4.9 min.", "r²SCAN single point with band energies (22 atoms, 392 k-points, bands at 421 k-points, spin-polarised): 3.3 min on 16 vCPUs (AMD EPYC).", "r²SCAN single point with density of states (22 atoms, 4×4×4 k-mesh, 8×8×8 k-mesh for the density of states, spin-polarised): 52 s on 16 vCPUs (AMD EPYC).", "r²SCAN+SOC single point with density of states (22 atoms, 4×4×4 k-mesh, 8×8×8 k-mesh for the density of states): 10 min on 16 vCPUs (Intel Xeon).", "Together these used 21 vCPU-hours."]}}